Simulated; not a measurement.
{"fragment": "RuCl3", "formula": "RuCl3", "covered_by": "Si*, 14 in the cell, or 14.4 a nm²", "face": "CsCl-type RuSi(110)", "about": "Part of a network of reactions for the thermal atomic layer deposition of RuSi on itself. The slab was cut from the crystal at rev-vdW-DF2's lattice (a = 2.931 Å), and is 6.3 Å thick, with its lowest 50% of atoms held and Ru and Si outermost. In rev-vdW-DF2 it had the lowest surface energy of 8 endings of 5 low-index faces that aren't polar, each in its smallest cell, at chemical potentials midway between those of the film's equilibria with its two neighbouring solids. In rev-vdW-DF2's tests of this slab with Cl, CO and an adatom, a finer k-mesh than the energies' moved an energy of adsorption by up to 0.03 eV (1.5%), a wider cell (where the site was the same) by 0.02 eV (1.1%), and more held layers by 0.04 eV (2.2%), where the percentages are of those energies' mean size. The film is taken to be this form of the crystal, though it may grow in another, or be amorphous.", "method": "Plane-wave PAW DFT in our DFT code. rev-vdW-DF2 made the structures and vibrations, from starts that learned potentials proposed, and r²SCAN+rVV10, optB88-vdW and RPBE are single points on those structures. optB88-vdW is close kin to rev-vdW-DF2, so their agreement shows little. RPBE has no dispersion, so it binds large fragments too weakly, to the slab and to each other. A star marks what is adsorbed. Energies are electronic, with no zero-point energy unless they say so. PET-MAD ran with D3 dispersion. The slab is Ru32Si32, with its lowest 32 atoms held, in a cell of 0.97 nm² by 25 Å, with a dipole correction. Its k-mesh is 2×2 shifted for structures and 3×3 for energies, which are extrapolated from a Gaussian smearing of 0.2 eV. Each energy had a search for lower electronic states. rev-vdW-DF2's also tested for a magnet, and the other methods have spin only where it found one. In a bond or a structure the slab's atoms are marked (s) and the layer's (l), and z is from the slab's highest atom under the layer alone. Atoms count as bonded within 1.22 times the sum of their covalent radii plus 0.1 Å, and hollows of different stacking aren't told apart. Wavenumbers are with the slab held still, so by the reduced mass the stretch of a bond to one of its atoms is too low, by up to about half where that atom is much the lighter. The layer is held still too, so the stretch of a heavy atom's bond to one of its light atoms can be several times too low. The layer serves as the surface. Its atoms stay near their places in the lowest arrangement found in which all touch the slab, and none of the slab's moves by over about 1.8 Å. Each energy is taken against that layer alone. Whatever the equation names is added to the whole layer. Whether such a layer would form, or last at a process's temperature, isn't tested here.", "the_layer_alone_in_rev-vdW-DF2": {"copies_by_their_bonds": {"Si to 1 Ru and 1 Si": 10, "Si to 2 Ru and 1 Si": 4}, "contacts_of_bonding_length_between_copies": {"Si–Si": 22}}, "known_errors": ["Against 9 binding energies of H, O and small molecules on Ru, Rh and Ir, derived from measurements, the mean absolute error was 0.33 eV (29% of the mean size) in rev-vdW-DF2, 0.49 (43%) in r²SCAN+rVV10, 0.33 (29%) in optB88-vdW and 0.29 (25%) in RPBE. In rev-vdW-DF2, all of them were too strong. RPBE's error is mostly that of NH₃ and two alkanes, which it binds too weakly or not at all. In rev-vdW-DF2, 7 differences between them of over 0.2 eV (0.61 on average) were 25% off, and 100% had the right sign. So rev-vdW-DF2 missed our pass mark (0.2 eV and 25%, with differences under 50% off and 85% right in sign). Trends between faces are barely tested. No measured case had a halogen, a precursor or a large ligand, or was on Mo or a compound.", "In all 26 whole reactions that were checked against tabulated enthalpies (of metal halides, carbonyls and RuO₄), all four methods put the way from the gaseous precursor to the film too far uphill, by a mean 1.6 to 1.9 eV a molecule (47% to 57% of the mean size). Their spread doesn't show this error, and how it's shared among the steps is unknown.", "That check is of clean faces. Among spectators only two values were checked, water's binding among O on Ru and CO's barrier to burning among O on Rh (with 0.44 of a layer, against the measured 0.5), and the mean absolute error was 0.18 eV (20% of the mean size) in rev-vdW-DF2, 0.33 (37%) in r²SCAN+rVV10, 0.18 (21%) in optB88-vdW and 0.27 (30%) in RPBE. These are too few for a pass.", "A lower arrangement may exist. A fragment that is no step's reactant has seldom had such a start.", "Of 161 random states and tops on covered faces, a search twice as long from another seed found one lower by over 0.1 eV for 29 (18%), by 1.12 eV at most, and only a higher one for 25. It found one for 1 of the 2 that had none.", "In 14 random cases with no spin in the narrower cells, VASP's r²SCAN+rVV10 gave the saddles' heights over their two ends within 0.008 eV of this program's on average (1.0% of their mean size), and 0.04 eV at worst."], "search": "The learned potential PET-MAD relaxed 112 starts, and then 64 changes to the lowest. Another learned potential relaxed the lowest again, with more starts. DFT relaxed 4 of the proposed structures.", "reaction": "RuCl3(g) → RuCl3*", "its_energy_eV": {"covered": {"rev-vdW-DF2": -5.36, "r²SCAN+rVV10": -5.16, "optB88-vdW": -5.49, "RPBE": -3.97, "range": "1.52 eV, 30% of their mean size (0.33 eV without RPBE)", "signs": "agree"}, "clean": {"rev-vdW-DF2": -4.37, "r²SCAN+rVV10": -4.23, "optB88-vdW": -4.28, "RPBE": -2.78}}, "rise_from_the_clean_face_eV": {"rev-vdW-DF2": -0.99, "r²SCAN+rVV10": -0.93, "optB88-vdW": -1.21, "RPBE": -1.19, "range": "0.28 eV, 26% of their mean size (0.28 eV without RPBE)", "signs": "agree"}, "in_rev-vdW-DF2": {"bonded": "Ru to 4 Si; Cl to 1 Si (×3)", "bonded_on_the_clean_face": "Ru to 2 Ru and 2 Si; Cl to 1 Ru (×2)", "bonds_to_the_slab_Å": {"Ru1–Si(l)": [2.29, 2.32, 2.34, 2.35], "Cl2–Si(l)": [2.23], "Cl3–Si(l)": [2.24], "Cl4–Si(l)": [2.31]}, "own_bonds_Å": {"Ru1–Cl2": 2.62, "Ru1–Cl3": 2.6, "Ru1–Cl4": 2.56}, "bader_charge_e": -2.46, "bader_charges_e": {"Ru1": -0.59, "Cl2": -0.63, "Cl3": -0.62, "Cl4": -0.61}, "work_function_eV": {"the_layer_alone": 4.31, "with_it": 5.2}, "structure_Å": "Ru1 0.00 0.00 3.67; Cl2 1.99 0.91 5.13; Cl3 -0.04 -2.16 5.12; Cl4 -2.20 0.88 4.63; Si(l) 0.20 -2.17 2.89; Si(l) -0.16 1.26 1.77; Si(l) -2.06 -0.11 2.55; Si(l) 2.20 0.34 2.98"}, "doubts": ["Some of these results are doubtful; see the notes after them."], "notes_on_the_results": {"doubts": ["RuCl3* moves an atom of the slab or the layer by 0.87 Å, so it doesn't simply lie on the face as that was cut.", "In rev-vdW-DF2 1 of 4 starts of RuCl3* didn't stay as they were. The lowest of those became RuCl2* + Cl*, 0.40 eV above the given state, which may be short-lived."]}, "run_times": ["a search for a fragment's layers with the learned potential PET-MAD (84 atoms): 1,604 s on 16 vCPUs (AMD EPYC).", "anneals by molecular dynamics, and relaxations with a learned potential, and not DFT (78 atoms): 102 s on one shared H100.", "relaxations with a learned potential, and not DFT, 2 runs (78 to 82 atoms): 2 to 28 s each on one shared H100.", "rev-vdW-DF2 relaxation of a slab in our DFT code, 9 runs (78 to 82 atoms): 53 to 405 s each on 16 vCPUs (AMD EPYC, Intel Xeon).", "rev-vdW-DF2 single point on a slab in our DFT code, with a search for lower electronic states, 5 runs (78 to 82 atoms): 32 to 235 s each on 16 vCPUs (AMD EPYC, Intel Xeon).", "a search for a fragment's poses with the learned potential PET-MAD (82 atoms): 809 s on 16 vCPUs (AMD EPYC).", "r²SCAN+rVV10 single point on a slab in our DFT code, with a search for lower electronic states, 2 runs (78 to 82 atoms): 114 to 136 s each on 16 vCPUs (AMD EPYC, Intel Xeon).", "optB88-vdW single point on a slab in our DFT code, with a search for lower electronic states, 2 runs (78 to 82 atoms): 37 to 88 s each on 16 vCPUs (AMD EPYC, Intel Xeon).", "RPBE single point on a slab in our DFT code, with a search for lower electronic states, 2 runs (78 to 82 atoms): 26 to 38 s each on 16 vCPUs (AMD EPYC).", "rev-vdW-DF2 force constants of an adsorbate by finite differences in our DFT code (82 atoms): 325 s on 16 vCPUs (AMD EPYC)."]}